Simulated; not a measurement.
{"formula": "MgSiO3", "space_group": "Pbca", "property": "Seebeck coefficient against doping and temperature", "of": {"carriers": "electrons"}, "method": {"name": "Boltzmann equation at a constant relaxation time, on r²SCAN's bands with spin–orbit coupling", "program": "The DFT code and BoltzTraP2 26.3.1", "known_error": "In our only tests with gaps over 1 eV in r²SCAN, on three oxides and TiCoSb, whose gaps reach 2.2 eV, it fell short of all 14 measured coefficients, typically by a third. Our checks add no k-points between the lines that a note describes, so a value can occasionally be off by several times what they show, above all where many bands cross near an edge, as in a supercell."}, "notes": ["Each mass is that of one parabolic band with as many electrons and the same conductivity or Seebeck coefficient.", "The values without an axis are for grains of all orientations side by side.", "While one sign of carrier conducts, the coefficient depends on how the relaxation time changes with energy, and not on its length. The second set of values has scattering in proportion to the density of states, which in doped crystals missed measurements by more, nearly always falling short, and sometimes had the wrong sign.", "The highest power factor is sought among the dopings of 10¹⁷ to 10²¹ per cm³ that give the coefficient the carriers' own sign, and leave the Fermi level within 0.5 eV of the gap.", "Doping only moves the Fermi level in the static crystal's bands, which is crude at 10²¹ per cm³. Phonon drag and polarons are left out, and whether the crystal can be so doped or so heated isn't calculated.", "The remaining notes are on the crystal's structure and ground state.", "The gap in r²SCAN is typically 20 to 30% too narrow, by our tests."], "structure": {"cell": {"a": 5.174, "b": 18.238, "c": 8.811}, "sites": [["Mg", "8c", 0.1359, 0.1241, 0.1543], ["Mg", "8c", 0.143, 0.1232, 0.5128], ["Si", "8c", 0.0497, 0.7284, 0.6582], ["Si", "8c", 0.2004, 0.0265, 0.8373], ["O", "8c", 0.0327, 0.6833, 0.1596], ["O", "8c", 0.0412, 0.6889, 0.4973], ["O", "8c", 0.1062, 0.5525, 0.6939], ["O", "8c", 0.1674, 0.1969, 0.7213], ["O", "8c", 0.1882, 0.5674, 0.9827], ["O", "8c", 0.1987, 0.5623, 0.3402]], "relaxed_in": "r²SCAN", "starting_structure": "a measured one from the Crystallography Open Database"}, "values": {"net_doping_per_cm3": [1e+18, 1e+19, 1e+20, 1e+21], "seebeck_coefficient_microvolt_per_K": {"300 K": [-388, -199, -62, null], "600 K": [-478, -283, -113, null], "900 K": [-531, -335, -153, null]}, "seebeck_coefficient_with_scattering_by_density_of_states_microvolt_per_K": {"300 K": [-343, -159, -41, null], "600 K": [-431, -238, -79, null], "900 K": [-483, -287, -111, null]}, "seebeck_coefficient_by_axis_microvolt_per_K": {"a": {"300 K": [-388, -199, -61, null], "600 K": [-478, -283, -113, null], "900 K": [-532, -336, -154, null]}, "b": {"300 K": [-388, -199, null, null], "600 K": [-479, -284, null, null], "900 K": [null, null, null, null]}, "c": {"300 K": [-388, -198, -61, null], "600 K": [-478, -283, -113, null], "900 K": [-532, -335, -154, null]}}, "conductivity_over_relaxation_time_1e18_per_ohm_m_s": {"300 K": [0.063, 0.63, 6.1, null], "600 K": [0.062, 0.62, 6.0, null], "900 K": [0.061, 0.6, 5.9, null]}, "conductivity_over_relaxation_time_by_axis_1e18_per_ohm_m_s": {"a": {"300 K": [0.068, 0.68, 6.5, null], "600 K": [0.067, 0.67, 6.5, null], "900 K": [0.065, 0.65, 6.4, null]}, "b": {"300 K": [0.059, 0.59, null, null], "600 K": [0.058, 0.58, null, null], "900 K": [null, null, null, null]}, "c": {"300 K": [0.063, 0.62, 6.0, null], "600 K": [0.061, 0.61, 5.9, null], "900 K": [0.06, 0.59, 5.8, null]}}, "fermi_level_above_the_conduction_band_bottom_eV": {"300 K": [-0.05, 0.02, 0.17, null], "600 K": [-0.16, -0.03, 0.16, null], "900 K": [-0.29, -0.1, 0.14, null]}, "conductivity_mass_in_electron_masses": {"300 K": [0.44, 0.45, 0.46, null], "600 K": [0.45, 0.46, 0.47, null], "900 K": [0.47, 0.47, 0.48, null]}, "seebeck_mass_in_electron_masses": {"300 K": [0.44, 0.44, 0.46, null], "600 K": [0.45, 0.45, 0.45, null], "900 K": [0.45, 0.45, 0.45, null]}, "highest_power_factor_over_relaxation_time_1e10_W_per_m_K2_s": {"300 K": 2.8, "600 K": 7.8, "900 K": 14}, "doping_at_that_power_factor_per_cm3": {"300 K": 3e+19, "600 K": 7e+19, "900 K": 1e+20}, "seebeck_coefficient_at_that_power_factor_microvolt_per_K": {"300 K": -128, "600 K": -135, "900 K": -140}, "gap_of_these_bands_eV": 5.69}, "ground_state": {"method": "r²SCAN", "program": "dft", "energy_above_hull_meV_per_atom": 0, "magnetic_order": "none"}, "notes_on_the_results": {"notes": ["The bands have a gap of 5.69 eV, against a gap of 5.69 eV without spin–orbit coupling.", "The sums count the calculated bands' states within 1.2 eV of the band edges, with BoltzTraP2's limit on the Fermi function's argument (fd._FD_XMAX) set to 60. For the second set, our script finds the mean squared velocity at each energy in bins of 0.005 meV, on up to eight randomly shifted k-meshes.", "BoltzTraP2 interpolated the bands from 378 k-points that symmetry leaves distinct, and misses further points near the edges by about 1 meV. The crystal's lattice planes lie up to 18.2 Å apart, so each k-point near a band edge was put on a line of 16 across the zone, at right angles to those planes. As a check, the sums were repeated with lines of half as many, and with a Fourier series that is smoother from one line to the next, each time with other random shifts. That changes the given tables of Seebeck coefficients and conductivities by 5% or less, with a coefficient's size taken as at least 86 μV/K and at most 500. Any that it changes by over 5%, or doesn't give, is null, as is an axis's coefficient wherever its conductivity is. So is any mass or power factor that rests on one, or itself changes by over 10%, or whose best doping isn't settled.", "A Seebeck coefficient is also null where the Fermi level would lie over 0.5 eV beyond the gap, which wasn't calculated."]}, "run_times": {"this_property": ["r²SCAN+SOC single point with band energies, 3 runs (80 atoms, 12 k-points): from 85 s (bands at 18 k-points) to 2.7 min (bands at 51 k-points) on 16 vCPUs, summing to 6.4 min.", "r²SCAN+SOC single point with band energies, 4 runs (80 atoms, 12 k-points): from 3.4 min to 18 min (both of those: bands at 77 k-points) on 16 vCPUs (Intel Xeon), summing to 42 min.", "BoltzTraP2, band interpolation and Boltzmann transport, 3 runs (80 atoms, 39 bands): from 35 s (210 irreducible k-points) to 60 s (378 irreducible k-points) on 4 vCPUs (AMD EPYC), summing to 2.5 min.", "Together these used 13 vCPU-hours."]}}